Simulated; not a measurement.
{"layers_of": "NH3", "formula": "H3N", "series": "Only the coverage changes.", "face": "Ir(111)", "about": "Part of a network of reactions for the thermal atomic layer deposition of Ir on itself. The slab was cut from the crystal at rev-vdW-DF2's lattice (a = 3.859 Å), and is 11.1 Å thick, with its lowest 67% of atoms held. In rev-vdW-DF2's tests of this slab with Cl, CO and an adatom, a finer k-mesh than the energies' moved an energy of adsorption by up to 0.02 eV (1.0%), a wider cell (where the site was the same) by 0.05 eV (2.3%), and more held layers by 0.06 eV (2.9%), where the percentages are of those energies' mean size.", "method": "Plane-wave PAW DFT in our DFT code. rev-vdW-DF2 made the structures and vibrations, from starts that learned potentials proposed, and r²SCAN+rVV10, optB88-vdW and RPBE are single points on those structures. optB88-vdW is close kin to rev-vdW-DF2, so their agreement shows little. RPBE has no dispersion, so it binds large fragments too weakly, to the slab and to each other. A star marks what is adsorbed. Energies are electronic, with no zero-point energy unless they say so. PET-MAD ran with D3 dispersion. The slab is Ir96, with its lowest 64 atoms held, in a cell of 1.03 nm² by 27.5 Å, with a dipole correction. Its k-mesh is 2×2 shifted for structures and 3×3 shifted for energies, which are extrapolated from a Gaussian smearing of 0.2 eV. Each energy had a search for lower electronic states. rev-vdW-DF2's also tested for a magnet, and the other methods have spin only where it found one. Each layer is the lowest that was found with every copy whole and touching the slab, and with no atom of the slab over about 1.8 Å from its site. It has to repeat with the cell, so an order that doesn't fit is missed. Copies may not come within bonding distance, of about 1.25 single bonds, except by metal, Si or B atoms, or as bare P. Nothing here tests a layer against breaking up, or against a compound of the film.", "known_errors": ["Against 9 binding energies of H, O and small molecules on Ru, Rh and Ir, derived from measurements, the mean absolute error was 0.33 eV (29% of the mean size) in rev-vdW-DF2, 0.49 (43%) in r²SCAN+rVV10, 0.33 (29%) in optB88-vdW and 0.29 (25%) in RPBE. In rev-vdW-DF2, all of them were too strong. RPBE's error is mostly that of NH₃ and two alkanes, which it binds too weakly or not at all. In rev-vdW-DF2, 7 differences between them of over 0.2 eV (0.61 on average) were 25% off, and 100% had the right sign. So rev-vdW-DF2 missed our pass mark (0.2 eV and 25%, with differences under 50% off and 85% right in sign). Trends between faces are barely tested. No measured case had a halogen, a precursor or a large ligand, or was on Mo or a compound.", "Against the 7 densest layers seen in vacuum on Ru and Rh, the mean absolute error was 0.10 of a layer (17% of the mean size) in rev-vdW-DF2, 0.14 (23%) in r²SCAN+rVV10, 0.10 (17%) in optB88-vdW and 0.08 (14%) in RPBE. Ours end where one more molecule binds by under 30 kT, partly at assumed temperatures, and Cl's and Br's were 56% and 31% too dense in rev-vdW-DF2, though slow sticking may limit the measured ones. Against 2 measured falls of binding with coverage on Ru, the mean absolute error was 0.18 eV (41% of the mean size) in rev-vdW-DF2, 0.15 (34%) in r²SCAN+rVV10, 0.18 (40%) in optB88-vdW and 0.07 (16%) in RPBE. So rev-vdW-DF2 met our pass mark (20% in the layers, and 0.2 eV and 50% in the falls). No measured case was of a large ligand, or on Mo or a compound.", "For 42 random fragments and faces, a search twice as long from another seed differed by 0.010 eV a copy on average over 216 counts (4% of their mean change with coverage), and 0.24 at worst, where no atom of the slab had moved by over 0.8 Å. Where one had, it was 0.037 eV a copy on average over 69 counts (11% of their mean change with coverage), and 0.23 at worst.", "In 54 random cases with no spin in the narrower cells, VASP's r²SCAN+rVV10 gave the changes in a copy's mean energy with coverage within 0.011 eV of this program's on average (2.4% of their mean size), and 0.05 eV at worst."], "search": "At each count the learned potential PET-MAD began 64 to 96 relaxations, of ordered and random arrangements and of changes to the lowest. Another learned potential also ranked the lowest, with short anneals. DFT relaxed up to 4 of each count, and a lower one may exist.", "reaction": "NH3(g) → NH3*", "how_to_read": "A further copy's energy is the mean for those added since the row before. Structures have z from the clean slab's highest atom, and leave out H. Distances between copies leave out H. Only the last listed copy vibrates, with everything else still, and it needn't be a typical one.", "clean_face_in_rev-vdW-DF2": {"sides_Å": [[10.91, 0.0], [-5.46, 9.45]], "repeats_of_its_smallest_cell": 16, "work_function_eV": 5.75, "highest_atoms_Å": "Ir 0.00 0.00 -2.18; Ir -1.36 2.36 -2.18; Ir -2.72 4.72 -2.18; Ir -4.09 7.09 -2.18; Ir 2.73 0.00 -2.18; Ir 1.37 2.36 -2.18; Ir 0.00 4.72 -2.18; Ir -1.36 7.09 -2.18; Ir 5.46 0.00 -2.18; Ir 4.10 2.36 -2.18; Ir 2.73 4.72 -2.18; Ir 1.37 7.09 -2.18; Ir 8.19 0.00 -2.18; Ir 6.83 2.36 -2.18; Ir 5.46 4.72 -2.18; Ir 4.10 7.09 -2.18; Ir 0.01 1.57 0.00; Ir -1.35 3.93 0.00; Ir -2.72 6.29 0.00; Ir -4.08 8.66 0.00; Ir 2.74 1.57 0.00; Ir 1.38 3.93 0.00; Ir 0.01 6.29 0.00; Ir -1.35 8.66 0.00; Ir 5.47 1.57 0.00; Ir 4.11 3.93 0.00; Ir 2.74 6.29 0.00; Ir 1.38 8.66 0.00; Ir 8.20 1.57 0.00; Ir 6.83 3.93 0.00; Ir 5.47 6.29 0.00; Ir 4.11 8.66 0.00"}, "layers": [{"copies": 1, "per_nm²": 1.0, "each_further_copy_eV": {"rev-vdW-DF2": -1.3, "r²SCAN+rVV10": -1.47, "optB88-vdW": -1.28, "RPBE": -0.74, "range": "0.73 eV, 61% of their mean size (0.19 eV without RPBE)", "signs": "agree"}, "in_rev-vdW-DF2": {"copies_by_their_bonds": {"N to 1 Ir": 1}, "bonds_to_the_slab_Å": {"N–Ir": "2.15"}, "mean_bader_charge_e": 0.22, "work_function_eV": 4.73, "largest_move_of_a_slab_atom_Å": 0.09, "the_last_copy's_wavenumbers_cm-1": "52 131 132 392 693 695 1186 1574 1576 3310 3423 3427", "structure_Å": "N 5.47 6.29 2.23"}}, {"copies": 2, "per_nm²": 1.9, "each_further_copy_eV": {"rev-vdW-DF2": -1.1, "r²SCAN+rVV10": -1.26, "optB88-vdW": -1.07, "RPBE": -0.52, "range": "0.74 eV, 75% of their mean size (0.19 eV without RPBE)", "signs": "agree"}, "mean_of_all_copies_eV": {"rev-vdW-DF2": -1.2, "r²SCAN+rVV10": -1.37, "optB88-vdW": -1.17, "RPBE": -0.63}, "in_rev-vdW-DF2": {"copies_by_their_bonds": {"N to 1 Ir": 2}, "bonds_to_the_slab_Å": {"N–Ir": "2.15"}, "to_the_nearest_other_copy_Å": "4.83", "mean_bader_charge_e": 0.19, "work_function_eV": 3.92, "largest_move_of_a_slab_atom_Å": 0.08, "the_last_copy's_wavenumbers_cm-1": "100 130 134 388 682 685 1151 1567 1570 3298 3419 3425", "structure_Å": "N 5.52 6.32 2.22; N 1.33 3.90 2.23"}}, {"copies": 3, "per_nm²": 2.9, "each_further_copy_eV": {"rev-vdW-DF2": -0.93, "r²SCAN+rVV10": -1.08, "optB88-vdW": -0.9, "RPBE": -0.34, "range": "0.74 eV, 91% of their mean size (0.18 eV without RPBE)", "signs": "agree"}, "mean_of_all_copies_eV": {"rev-vdW-DF2": -1.11, "r²SCAN+rVV10": -1.27, "optB88-vdW": -1.08, "RPBE": -0.53}, "in_rev-vdW-DF2": {"copies_by_their_bonds": {"N to 1 Ir": 3}, "bonds_to_the_slab_Å": {"N–Ir": "2.15"}, "to_the_nearest_other_copy_Å": "5.44 to 5.45", "mean_bader_charge_e": 0.17, "work_function_eV": 3.31, "largest_move_of_a_slab_atom_Å": 0.07, "the_last_copy's_wavenumbers_cm-1": "38 129 134 383 673 678 1123 1558 1559 3291 3418 3423", "structure_Å": "N 4.10 8.65 2.22; N 6.84 3.93 2.22; N -1.34 8.65 2.22"}}, {"copies": 4, "per_nm²": 3.9, "each_further_copy_eV": {"rev-vdW-DF2": -0.83, "r²SCAN+rVV10": -0.97, "optB88-vdW": -0.79, "RPBE": -0.23, "range": "0.74 eV, 105% of their mean size (0.18 eV without RPBE)", "signs": "agree"}, "mean_of_all_copies_eV": {"rev-vdW-DF2": -1.04, "r²SCAN+rVV10": -1.2, "optB88-vdW": -1.01, "RPBE": -0.46}, "in_rev-vdW-DF2": {"copies_by_their_bonds": {"N to 1 Ir": 4}, "bonds_to_the_slab_Å": {"N–Ir": "2.15"}, "to_the_nearest_other_copy_Å": "5.45", "mean_bader_charge_e": 0.14, "work_function_eV": 2.85, "largest_move_of_a_slab_atom_Å": 0.06, "the_last_copy's_wavenumbers_cm-1": "51 131 134 381 672 672 1099 1551 1552 3276 3411 3413", "structure_Å": "N 2.75 1.57 2.21; N 0.02 6.29 2.21; N 8.20 1.56 2.22; N 5.47 6.29 2.22"}}, {"copies": 5, "per_nm²": 4.8, "each_further_copy_eV": {"rev-vdW-DF2": -0.24, "r²SCAN+rVV10": -0.36, "optB88-vdW": -0.23, "RPBE": 0.43, "range": "0.79 eV, 251% of their mean size (0.13 eV without RPBE)", "signs": "differ, but only by RPBE's"}, "mean_of_all_copies_eV": {"rev-vdW-DF2": -0.88, "r²SCAN+rVV10": -1.03, "optB88-vdW": -0.85, "RPBE": -0.28}, "in_rev-vdW-DF2": {"copies_by_their_bonds": {"N to 1 Ir": 5}, "bonds_to_the_slab_Å": {"N–Ir": "2.16 to 2.17"}, "to_the_nearest_other_copy_Å": "3.17 to 4.55", "mean_bader_charge_e": 0.1, "work_function_eV": 2.62, "largest_move_of_a_slab_atom_Å": 0.06, "the_last_copy's_wavenumbers_cm-1": "126 164 192 350 630 635 1069 1532 1566 3238 3359 3396", "structure_Å": "N -4.07 8.68 2.21; N 5.25 1.64 2.21; N 8.43 1.64 2.21; N -0.20 6.20 2.22; N 2.96 6.20 2.21"}}, {"copies": 6, "per_nm²": 5.8, "each_further_copy_eV": {"rev-vdW-DF2": -0.36, "r²SCAN+rVV10": -0.48, "optB88-vdW": -0.34, "RPBE": 0.31, "range": "0.79 eV, 212% of their mean size (0.14 eV without RPBE)", "signs": "differ, but only by RPBE's"}, "mean_of_all_copies_eV": {"rev-vdW-DF2": -0.79, "r²SCAN+rVV10": -0.94, "optB88-vdW": -0.77, "RPBE": -0.18}, "in_rev-vdW-DF2": {"copies_by_their_bonds": {"N to 1 Ir": 6}, "bonds_to_the_slab_Å": {"N–Ir": "2.17"}, "to_the_nearest_other_copy_Å": "3.11", "mean_bader_charge_e": 0.07, "work_function_eV": 2.46, "largest_move_of_a_slab_atom_Å": 0.05, "the_last_copy's_wavenumbers_cm-1": "128 175 207 341 613 618 1041 1530 1554 3221 3346 3392", "structure_Å": "N 1.46 8.52 2.21; N 5.36 1.76 2.22; N 5.31 6.29 2.21; N -2.49 6.29 2.21; N -0.10 1.38 2.21; N 1.46 4.07 2.21"}}, {"copies": 7, "per_nm²": 6.8, "each_further_copy_eV": {"rev-vdW-DF2": 0.03, "r²SCAN+rVV10": -0.1, "optB88-vdW": 0.04, "RPBE": 0.78, "range": "0.88 eV, 371% of their mean size (0.14 eV without RPBE)", "signs": "differ"}, "mean_of_all_copies_eV": {"rev-vdW-DF2": -0.68, "r²SCAN+rVV10": -0.82, "optB88-vdW": -0.65, "RPBE": -0.04}, "in_rev-vdW-DF2": {"copies_by_their_bonds": {"N to 1 Ir": 7}, "bonds_to_the_slab_Å": {"N–Ir": "2.18 to 2.20"}, "to_the_nearest_other_copy_Å": "3.07 to 3.08", "mean_bader_charge_e": 0.04, "work_function_eV": 2.4, "largest_move_of_a_slab_atom_Å": 0.06, "the_last_copy's_wavenumbers_cm-1": "167 177 313 318 583 607 1023 1535 1559 3187 3302 3366", "structure_Å": "N 2.62 1.34 2.22; N 3.94 8.81 2.21; N 1.55 4.21 2.23; N 5.70 1.49 2.21; N -2.53 6.57 2.23; N 5.36 6.07 2.22; N -1.47 3.69 2.22"}}, {"copies": 8, "per_nm²": 7.8, "each_further_copy_eV": {"rev-vdW-DF2": -0.05, "r²SCAN+rVV10": -0.18, "optB88-vdW": -0.03, "RPBE": 0.71, "range": "0.89 eV, 367% of their mean size (0.15 eV without RPBE)", "signs": "differ, but only by RPBE's"}, "mean_of_all_copies_eV": {"rev-vdW-DF2": -0.6, "r²SCAN+rVV10": -0.74, "optB88-vdW": -0.57, "RPBE": 0.05}, "in_rev-vdW-DF2": {"copies_by_their_bonds": {"N to 1 Ir": 8}, "bonds_to_the_slab_Å": {"N–Ir": "2.19 to 2.20"}, "to_the_nearest_other_copy_Å": "3.03", "mean_bader_charge_e": 0.02, "work_function_eV": 2.35, "largest_move_of_a_slab_atom_Å": 0.04, "the_last_copy's_wavenumbers_cm-1": "170 186 303 321 573 602 1023 1532 1557 3179 3296 3351", "structure_Å": "N 2.63 1.33 2.22; N 1.26 8.42 2.22; N 4.26 8.88 2.22; N 1.53 4.15 2.22; N 5.62 1.79 2.22; N -2.56 6.51 2.22; N 5.36 6.05 2.22; N -1.47 3.69 2.22"}}], "denser_layers": "With 9 copies PET-MAD's relaxations left no such layer: a copy rose out of contact with the slab (32 starts). DFT didn't try that count. So the last row is where the search ended, and a real layer may saturate before or after it.", "lower_structures": ["In rev-vdW-DF2, with 7 in the cell, a start in which a copy rose out of contact with the slab ended 0.44 eV a cell lower, so that layer is at best metastable."], "whether_the_methods_agree_on_further_copies": {"margin_eV": 0.05, "on_each_member's_sign": {"agree": 4, "disagree": 4}, "on_each_pair's_order": {"agree": 28, "disagree": 0}}, "at_equilibrium": {"about": "Which of these counts, or none, has the lowest free energy under 10 Pa of NH3 as an ideal gas. Every copy is given the last one's harmonic vibrations, or the nearest row's where that copy isn't bound as most are, with modes under 50 cm⁻¹ raised to that. The entropy of their arrangement is left out, so it's rough, and it says nothing of how fast the layer forms, or of whether it reacts instead.", "°C": [200, 300, 400], "copies": {"rev-vdW-DF2": [1, 0, 0], "r²SCAN+rVV10": [3, 1, 0], "optB88-vdW": [1, 0, 0], "RPBE": [0, 0, 0]}, "the_next_lowest_in_rev-vdW-DF2": ["2, at +0.11 eV a cell", "1, at +0.08 eV a cell", "1, at +0.30 eV a cell"]}, "run_times": ["a search for a fragment's layers with the learned potential PET-MAD (132 atoms): 1,594 s on 16 vCPUs (AMD EPYC).", "anneals by molecular dynamics, and relaxations with a learned potential, and not DFT, 8 runs (100 to 128 atoms): 96 to 126 s each on one shared H100.", "relaxations with a learned potential, and not DFT, 8 runs (100 to 128 atoms): 1 to 2 s each on one shared H100.", "rev-vdW-DF2 relaxation of a slab in our DFT code, 29 runs (96 to 128 atoms): 58 to 257 s each on 16 vCPUs (AMD EPYC).", "rev-vdW-DF2 single point on a slab in our DFT code, with a search for lower electronic states, 10 runs (96 to 128 atoms): 30 to 530 s each on 16 vCPUs (AMD EPYC).", "r²SCAN+rVV10 single point on a slab in our DFT code, with a search for lower electronic states, 9 runs (96 to 128 atoms): 199 to 272 s each on 16 vCPUs (AMD EPYC).", "optB88-vdW single point on a slab in our DFT code, with a search for lower electronic states, 9 runs (96 to 128 atoms): 52 to 81 s each on 16 vCPUs (AMD EPYC).", "RPBE single point on a slab in our DFT code, with a search for lower electronic states, 9 runs (96 to 128 atoms): 39 to 78 s each on 16 vCPUs (AMD EPYC).", "rev-vdW-DF2 force constants of an adsorbate by finite differences in our DFT code, 8 runs (100 to 128 atoms): 445 to 562 s each on 16 vCPUs (AMD EPYC)."]}